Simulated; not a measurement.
{"formula": "K2Pd3PaS6", "space_group": "Fmmm", "property": "relaxed structure and formation energy", "method": {"name": "r²SCAN", "program": "dft", "known_error": "On compounds of Pa to Cm in our tests, with or without rVV10, it missed over 50 measured formation enthalpies by 0.07 to 0.08 eV per atom and 147 volumes by 2.2% on average. Its competing phases and elements may have used any of our builds. Put on one zero, their energies agreed within 0.13 meV per atom in nine of ten, but about one magnetic run in fifty ended in another state."}, "notes": ["A learned potential took the relaxation's first steps, and DFT finished it. No distortion of lower symmetry was looked for, except any that an order of spins or orbitals brings, so the crystal may be unstable against one.", "The values with spin–orbit coupling rest on a further run, with no atom moved. All the others leave it out. With Pa to Cm we haven't tested the coupling's effect on the formation energy against measurement, and it can differ much between functionals and between programs.", "The hull is built from a list of measured and predicted phases of these elements, in the same method. Most of those were relaxed by a learned potential and then loosely by DFT, which in a few left the potential's cell as it was.", "In our tests the cohesive energies of 22 transition metals missed by 0.4 eV per atom on average, and a compound carries its elements' errors in proportion.", "In our tests the cohesive energies of Th to Cm missed by up to 1 eV per atom.", "The states at the Fermi level are averaged over about 0.1 eV.", "A label such as K1 counts that element's sites, in the structure's order.", "Our list of phases has no other structure of this formula, so none was compared.", "Few compounds of Pa have been made, so a missing competing phase is likelier than usual.", "Protactinium has no stable isotope, so this crystal is radioactive."], "values": {"formation_energy_eV_per_atom": -1.167, "energy_above_hull_meV_per_atom": 9, "cohesive_energy_eV_per_atom": 4.34, "band_gap_eV": 0.0, "states_at_fermi_level_per_eV_per_atom": 0.47, "unenhanced_sommerfeld_coefficient_mJ_per_K2_per_mol_of_atoms": 1.11, "density_g_per_cm3": 4.7, "volume_Å3_per_atom": 24.19, "magnetic_order": "none", "formation_energy_with_spin_orbit_eV_per_atom": -1.172, "band_gap_with_spin_orbit_eV": 0.0, "states_at_fermi_level_with_spin_orbit_per_eV_per_atom": 0.49, "dimensions_of_bonding": 3, "is_polar": false, "nearest_neighbours_Å": {"Pd–S": 2.37, "Pa–S": 2.69, "K–S": 3.19}, "neighbours": {"K1": "8 S (4 at 3.19 and 4 at 3.21 Å)", "K2": "10 S (4 at 3.53, 2 at 3.64 and 4 at 3.76 Å)", "Pd1 and Pd2": "4 S at 2.37 to 2.39 Å, 2 Pd at 3.08 to 3.14 Å and 2 Pa at 3.31 to 3.32 Å [PdS₄ square, angles 86 to 94°]", "Pa": "6 S (4 at 2.69 and 2 at 2.71 Å) and 6 Pd (2 at 3.31 and 4 at 3.32 Å) [PaS₆ trigonal prism]", "S1": "2 Pd at 2.38 Å (82° apart), 1 Pa at 2.71 Å and 3 K (2 at 3.21 and 1 at 3.64 Å)", "S2": "2 Pd at 2.37 and 2.39 Å (81° apart), 1 Pa at 2.69 Å and 3 K (1 at 3.19, 1 at 3.53 and 1 at 3.76 Å)"}, "shortest_distances_of_other_pairs_Å": {"K–Pd": 3.97}, "lowest_mixture_of_other_formulas": [{"formula": "PdS", "space_group": "P4_2/m", "share_of_atoms": 0.417, "formation_energy_eV_per_atom": -0.467, "structure_is_from": "the Materials Project"}, {"formula": "K3PaS4", "space_group": "P2/c", "share_of_atoms": 0.333, "formation_energy_eV_per_atom": -1.758, "structure_is_by_analogy": true}, {"formula": "KPdPaS3", "space_group": "Cmcm", "share_of_atoms": 0.25, "formation_energy_eV_per_atom": -1.584, "structure_is_from": "Alexandria"}], "energy_above_that_mixture_meV_per_atom": 9}, "structure": {"cell": {"a": 9.759, "b": 14.198, "c": 16.757}, "sites": [["K", "8f", 0.25, 0.25, 0.25], ["K", "8h", 0, 0.2096, 0], ["Pd", "8g", 0.3243, 0, 0], ["Pd", "16n", 0.1608, 0, 0.1569], ["Pa", "8i", 0, 0, 0.3307], ["S", "16m", 0, 0.1147, 0.2015], ["S", "32p", 0.1865, 0.1147, 0.3976]], "relaxed_in": "r²SCAN", "before_relaxation": {"source": "a guess, made by putting other elements into another crystal's structure, and relaxing or resizing it with learned potentials", "space_group": "Fmmm", "cell": {"a": 9.775, "b": 14.43, "c": 16.805}, "sites": [["K", "8f", 0.25, 0.25, 0.25], ["K", "8h", 0, 0.2045, 0], ["Pd", "8g", 0.327, 0, 0], ["Pd", "16n", 0.1624, 0, 0.1587], ["Pa", "8i", 0, 0, 0.3311], ["S", "16m", 0, 0.112, 0.2011], ["S", "32p", 0.1881, 0.1124, 0.3977]]}}, "notes_on_the_results": {"notes": ["Through its 4 S, each Pd shares edges with 2 Pd and 2 Pa. Through its 6 S, Pa shares edges with 6 Pd. That count leaves out K.", "The formation energy is relative to bcc K, fcc Pd (ferromagnetic in r²SCAN, unlike the real metal; the moments lower that metal by about 10 meV per Pd atom), tetragonal Pa and orthorhombic S₈.", "The relaxed crystal is itself among the listed phases, one built by analogy with a form of K₂Pd₃US₆.", "No lower state came from starting with parallel or opposed spins. The first, coarse run had moments, which died in the relaxation.", "Its Fermi level lies about 0.2 eV above a gap of about 1.1 eV, with 2 electrons between them for every 24 atoms. r²SCAN puts the filled 5f levels of protactinium too high and the empty ones too low, which can close a gap."]}, "run_times": {"relaxation_and_ground_state": ["The learned potential PET-MAD, first guess at the structure, which DFT may not use (24 atoms): 11 s on 4 vCPUs (Intel Xeon).", "r²SCAN single point (24 atoms, 3×3×3 k-mesh, spin-polarised): 22 s on 4 vCPUs (AMD EPYC).", "r²SCAN single point, 9 runs (light settings): from 15 s (24 atoms, 4×4×4 k-mesh) to 80 s (48 atoms, 32 k-points, spin-polarised) on 16 vCPUs, summing to 5.8 min.", "r²SCAN relaxation, 3 runs (24 atoms): from 38 s (189 k-points, 2 steps) to 55 s (72 k-points, spin-polarised, 7 steps) on 16 vCPUs, summing to 2.3 min.", "r²SCAN single point with band energies (24 atoms, 72 k-points, bands at 71 k-points): 28 s on 16 vCPUs (Intel Xeon).", "r²SCAN single point with density of states (24 atoms, 32 k-points, 256-point k-mesh for the density of states): 36 s on 16 vCPUs (Intel Xeon).", "r²SCAN+SOC single point with density of states (24 atoms, 32 k-points, 256-point k-mesh for the density of states): 92 s on 16 vCPUs (Intel Xeon).", "Together these used 2.9 vCPU-hours."]}}